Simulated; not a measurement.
{"formula": "LaY7O12", "space_group": "C2/c", "property": "point defect", "of": {"defect": "Mg on Y's site", "site": ["Y", "4b", 0, 0.5, 0]}, "method": {"name": "r²SCAN supercell at one k-point, searched from several starting structures in PBEsol, corrected for its size, and set against HSE06's band edges", "program": "VASP 6.6.1, with our DFT code for the band edges and the permittivity, and pydefect 0.10.1 for the correction", "known_error": "Twenty-four acceptors' levels were 0.26 eV from measured ones on average, and mostly too deep, and localised holes were up to 0.8 eV too deep; formation energies were 0.5 eV off for Schottky and Frenkel pairs, nearly all in halides, and a like calculation of neutral oxygen vacancies was 0.8 eV off."}, "notes": ["This Mg has no valence electron left to give once the defect's charge is −1, so at +1 the further holes are on the host's atoms, some of which may have formed a new bond. Only the nearest neighbours are listed, so longer bonds may be left out. HSE06 often makes so wide a gap too narrow, by a few tenths of an eV or, in the widest, by over 2 eV, so levels may lie further from one edge or both than is given, and one just inside the true gap may be missed. The edges' error also passes into the formation energies of charged states, and of those with a shallow or localised carrier.", "The remaining notes are on the crystal's structure and ground state.", "The gap in r²SCAN is typically 20 to 30% too narrow, by our tests."], "caution": "Some of these results are doubtful; see the notes after them.", "structure": {"cell": {"a": 15.083, "b": 10.706, "c": 10.697, "beta": 134.75}, "sites": [["La", "4a", 0, 0, 0], ["Y", "4b", 0, 0.5, 0], ["Y", "4e", 0, 0.2235, 0.25], ["Y", "4e", 0, 0.7151, 0.25], ["Y", "8f", 0.2194, 0.2513, 0.721], ["Y", "8f", 0.2463, 0.4982, 0.5269], ["O", "8f", 0.0967, 0.3718, 0.4577], ["O", "8f", 0.1067, 0.1333, 0.7555], ["O", "8f", 0.1278, 0.3584, 0.0296], ["O", "8f", 0.1333, 0.1453, 0.2381], ["O", "8f", 0.1407, 0.404, 0.7699], ["O", "8f", 0.1463, 0.107, 0.5146]], "relaxed_in": "r²SCAN", "starting_structure": "an ordered model of a disordered alloy, made by putting other elements into a structure from the Materials Project or the Crystallography Open Database and relaxing it with the learned potential PET-OMat"}, "values": {"host_band_gap_eV": 5.57, "stable_charges": [1, 0, -1], "transition_levels": [{"charges": "+1/0", "above_valence_band_eV": null, "below_conduction_band_eV": null}, {"charges": "0/-1", "above_valence_band_eV": 1.16, "below_conduction_band_eV": 4.41, "kind": "hole localised at the defect"}], "formation_energy_with_fermi_level_at_valence_band_top_eV": {"+1": 1.84, "0": 2.35, "-1": 3.5}, "formation_energy_with_fermi_level_in_mid_gap_eV": 0.72, "growth_for_these_energies": {"favours_the_defect": "most", "chemical_potentials_from_elements_at_0_K_eV": {"Mg": -4.85, "Y": -8.03}, "in_equilibrium_with": ["the phases into which the crystal would decompose, in its place", "O₂ gas at 1000 K and 1 bar", "solid La₂O₃ from the Materials Project", "solid MgO from the Materials Project"]}, "unpaired_electrons": {"+1": 0, "0": 1, "-1": 0}, "capture_of_a_carrier": {"charge_before": 0, "captures": "electron", "zero_phonon_line_eV": 4.41, "relaxation_energy_eV": 1.21, "mean_phonon_energy_meV": 48, "huang_rhys_factor": 25.2, "classical_barrier_to_nonradiative_capture_eV": 2.12, "emission_peak_if_radiative_eV": 3.2, "emission_width_at_300_K_eV": 0.66}}, "ground_state": {"method": "r²SCAN", "program": "our DFT code", "energy_above_hull_meV_per_atom": 13, "magnetic_order": "none"}, "notes_on_the_results": {"notes": ["Charges from +3 to −1 were calculated, in a supercell of 80 atoms whose images lie 10.7 Å apart. There, at one mean-value k-point, away from Γ, VASP relaxed 14 defect structures with PBEsol, and then, with r²SCAN, the best at each charge that the defect held. A relaxation stops, often at its first step in the second functional, once it is predicted to gain under 4 meV more in the first or 8 meV in the second, and that gain is counted. One that runs out of steps may have up to 50 meV left. The size correction (after Kumagai and Oba) uses a static permittivity of 13.7 to 13.8 by axis. Of three sites it is on the one that is lowest at a charge of −1, by 0.08 and 0.10 eV in PBEsol. Its other charges were started only there, and on another site its levels may differ. Of the five sites that Y has, only three were calculated.", "Aligned by the mean electrostatic potential, HSE06's valence-band top lies 0.72 eV below r²SCAN's, and its conduction-band bottom 0.23 eV above r²SCAN's, whose gap is 4.61 eV with the supercell's settings. Unless it is said below, a deep level stays put while those edges move, so its depth changes by that edge's shift.", "The level (+1/0) isn't settled, since if the localised hole comes out too deep, it comes out too near the valence band. The crossing (+1/−1) doesn't depend on that, and lies 0.83 eV above the valence-band top. At the level (0/−1) the hole is localised on a single O (one with 1 Mg and 3 Y neighbours). Its energy is taken from the orbital that it empties, in the distorted cell with that orbital filled, since r²SCAN would spread it out, and moves with the valence-band top from r²SCAN to HSE06.", "At a charge of −1, it has 6 O at 2.18 to 2.27 Å, where Y had 6 O at 2.27 to 2.30 Å. At a charge of +1, it has 6 O at 2.02 to 2.35 Å, where Y had 6 O at 2.27 to 2.30 Å, and lies 0.3 Å off the site, and 2 O atoms have moved 0.7 Å towards the defect's site. At a charge of 0 the defect has the localised hole. 65% of its orbital is on one O, with 18% in all on two more O nearby. The first O's bond to Mg, of 2.24 Å, lengthens by 0.33 Å, and its 3 bonds to Y, of 2.24 to 2.33 Å, lengthen by between 0.07 and 0.09 Å.", "These energies put the crystal 13 meV per atom above its competing phases of other formulas, which is within the functional's error, so it is taken as level with them, which narrows the chemical potentials' range or fixes them.", "At a charge of 0 the defect can capture an electron from the conduction-band bottom, which frees 4.41 eV. The atoms then move, by 2.8 amu^½ Å in mass-weighted distance, and give 1.21 eV to phonons, so the emission peaks at 3.20 eV. Of that relaxation, 0.34 eV is the correction for the cell's size, mostly for the ions' polarisation beyond it. The motion and its forces are only those within the cell. By the forces that set off that motion, the phonons' mean energy is 48 meV, and so the Huang–Rhys factor is 25. That makes the band 0.57 eV wide at half its height in the cold, and 0.66 eV at 300 K. The two states' parabolas cross 2.1 eV up, which is the classical barrier to capture without light. Any error in HSE06's gap passes into these energies. Stiff modes rule the phonons' mean energy, so the Huang–Rhys factor is a lower bound. In our tests in GaN, this method's emission peaks were 0.15 to 0.9 eV too low.", "Much of the conduction-band bottom lies on La, whose 4f levels r²SCAN misplaces, so the defect's levels are less sure than usual.", "By this method a hole also traps itself in the perfect crystal, by 0.56 eV, so no more than the rest of its depth binds it to the defect.", "These numbers aren't settled, and are only for information. Counted from the valence-band top, the runs put the level (+1/0) at 0.51 eV.", "O₂ is taken as no richer than at 1000 K and 1 bar, and all else is at 0 K. With the Fermi level less than 2.06 eV below the conduction-band bottom its energy is below zero, so it would form until it had pushed the Fermi level back."]}, "run_times": {"this_property": ["Our DFT code, r²SCAN single point (40 atoms, 24 k-points): 9 s on 16 vCPUs (AMD EPYC).", "Our DFT code, HSE06 single point with band energies (40 atoms, 2×2×2 k-mesh, bands at 3 k-points): 4.6 min on 16 vCPUs (AMD EPYC).", "Our DFT code, r²SCAN single point with band energies (40 atoms, 32 k-points, bands at 4 k-points): 17 s on 16 vCPUs (AMD EPYC).", "Our DFT code, r²SCAN DFPT Γ-point phonons, permittivity and Born charges with their ground state (40 atoms, 24 k-points, further k-points of its own for the field's response): 3.0 min on 16 vCPUs (AMD EPYC).", "pydefect, finite-size charge corrections, 21 runs: 2 to 6 s each on 4 vCPUs, summing to 63 s.", "Its runs, timed or not, include those on the perfect crystal, and any on an element, but not those behind its hull of competing phases."]}}